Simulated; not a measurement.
{"formula": "YPdF5", "space_group": "P-1", "property": "dielectric response", "method": {"name": "r²SCAN perturbation theory, at 0 K", "program": "dft", "known_error": "In our tests against measurements, in r²SCAN, electronic permittivities under 5, in transition metals' compounds, were typically 10% off (4 crystals), and static ones under 20 were 4% off (85, mostly measured at room temperature)."}, "notes": ["The indices and the reflectance, at normal incidence, hold well below the gap and above the vibrations, and the polarisability is by Clausius and Mossotti's relation. A single permittivity is a mean over directions, and the single index and the reflectance follow from the mean electronic permittivity. The principal indices are listed lowest first, and the birefringence is their spread.", "Tensors have x along a and y in the plane of a and b, and a Born tensor is that of the atom at its site's listed position, with a row for each direction of the field. An element's sites are numbered in the structure's order.", "The listed frequencies are harmonic, at Γ and transverse, with each degenerate set given once. Stability away from Γ wasn't calculated.", "The remaining notes are on the crystal's structure and ground state.", "In our tests on compounds of Rh, Ir, Pd, Pt or Au with oxygen or a halogen, the gap in r²SCAN was typically 30 to 50% narrower than HSE06's, which may itself be too wide."], "values": {"static_permittivity": 6.49, "electronic_permittivity": 2.46, "ionic_permittivity": 4.04, "refractive_index": 1.57, "principal_refractive_indices": [1.471, 1.601, 1.624], "birefringence": 0.153, "reflectance_below_the_gap": 0.049, "electronic_polarisability_Å3_per_formula_unit": 8.98, "static_permittivity_tensor": [[7.34, -0.5, -0.28], [-0.5, 5.92, 0.09], [-0.28, 0.09, 6.22]], "electronic_permittivity_tensor": [[2.37, -0.19, -0.08], [-0.19, 2.38, -0.05], [-0.08, -0.05, 2.61]], "born_charges_e": [{"site": "Y", "mean": 4.0, "tensor": [[3.81, -0.4, -0.43], [-0.05, 3.96, 0.26], [-0.07, -0.41, 4.22]]}, {"site": "Pd", "mean": 1.81, "tensor": [[1.61, -0.86, -0.16], [-0.96, 1.34, -0.28], [-0.27, -0.04, 2.48]]}, {"site": "F1", "mean": -1.31, "tensor": [[-2.4, 0, 0.02], [-0.02, -0.75, -0.09], [-0.01, -0.02, -0.78]]}, {"site": "F2", "mean": -1.13, "tensor": [[-0.54, 0.17, -0.23], [0.14, -1.27, 0.74], [-0.22, 0.86, -1.59]]}, {"site": "F3", "mean": -1.12, "tensor": [[-0.97, 0.46, 0.51], [0.38, -1.01, -0.69], [0.39, -0.62, -1.38]]}], "infrared_active_frequencies_cm-1": [68, 100, 128, 160, 171, 202, 212, 317, 332, 438, 493, 503], "permittivity_that_each_adds": [1.08, 0.13, 0.23, 0.63, 0.37, 0.09, 0.12, 0.17, 0.23, 0.34, 0.31, 0.35], "other_optical_frequencies_cm-1": [107, 155, 230, 275, 471, 568], "highest_polar_longitudinal_frequency_cm-1": 613}, "structure": {"cell": {"a": 4.328, "b": 5.084, "c": 5.772, "alpha": 91.44, "beta": 99.17, "gamma": 112.69}, "sites": [["Y", "1a", 0, 0, 0], ["Pd", "1g", 0, 0.5, 0.5], ["F", "1d", 0.5, 0, 0], ["F", "2i", 0.1348, 0.3835, 0.8108], ["F", "2i", 0.1769, 0.2512, 0.3439]], "relaxed_in": "r²SCAN", "starting_structure": "a calculated one from the Alexandria database"}, "ground_state": {"method": "r²SCAN", "program": "dft", "energy_above_hull_meV_per_atom": 117, "magnetic_order": "none"}, "notes_on_the_results": {"notes": ["Of the 4.04 that the ions add to the mean permittivity, 1.08 comes from the vibration at 68 cm⁻¹ (kinetic energy 54% Y, 25% Pd and 20% F), 0.63 from that at 160 cm⁻¹ (47% Y, 38% F and 15% Pd) and 0.37 from that at 171 cm⁻¹ (65% F and 28% Y). The polar vibrations' mean frequency, weighted by what each adds and taken over inverse squares, is 113 cm⁻¹.", "The lowest optical vibration's kinetic energy is 54% Y, 25% Pd and 20% F, and the highest one's 100% F.", "The structure's symmetry forbids piezoelectricity."]}, "run_times": {"this_property": ["r²SCAN DFPT Γ-point phonons, permittivity and Born charges with their ground state (7 atoms, 140 k-points, 192-point k-mesh for the field's response in a reduced basis): 2.9 min on 16 vCPUs (Intel Xeon)."]}}